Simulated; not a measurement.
{"formula": "Ge2Se3S", "space_group": "Cm", "property": "surface energy and band edges", "of": {"face": "(0 0 1)", "terminations": ["S, with Se at 1.17 Å beneath it as cut", "Se, with Se at 1.40 Å and 2 Ge at 1.81 Å beneath it as cut"]}, "method": {"name": "r²SCAN+rVV10 on a slab", "program": "dft"}, "notes": ["The cut breaks no bond between nearest neighbours.", "The slab's two sides differ, so its energy and stress are their means, and any pair of numbers is in the order of the terminations.", "The slab is bare and stoichiometric. A learned potential (PET-OMat) chose its cut.", "The remaining notes are on the crystal's structure and ground state.", "The gap in r²SCAN+rVV10 is typically 20 to 30% too narrow, by our tests."], "caution": "Some of these results are doubtful; see the notes after them.", "structure": {"cell": {"a": 10.997, "b": 6.062, "c": 6.196, "beta": 124.58}, "sites": [["Ge", "4b", 0, 0.2476, 0], ["Se", "2a", 0.1346, 0, 0.355], ["Se", "2a", 0.3659, 0, 0.081], ["Se", "2a", 0.6286, 0, 0.9065], ["S", "2a", 0.8751, 0, 0.6771]], "relaxed_in": "r²SCAN+rVV10", "starting_structure": "a calculated one from the Open Quantum Materials Database", "slab": {"atoms": 24, "thickness_A": 20.4, "surface_cell": {"a": 6.06, "b": 6.28, "gamma": 61.1}}}, "values": {"mean_surface_energy_J_per_m2": null, "ionisation_energy_eV": null, "electron_affinity_eV": null}, "ground_state": {"method": "r²SCAN+rVV10", "program": "dft", "energy_above_hull_meV_per_atom": 43, "magnetic_order": "none"}, "notes_on_the_results": {"notes": ["As cut, the slab has an electric field inside, from a polar cut or from charge that passes between its sides, and it wasn't relaxed. Another termination of this face needn't have one. Such a field tilts a slab's levels, and makes its energy depend on its thickness. So its figures are unreliable, and none is given as a value."], "on_the_method": {"known_error": "None applies, since it gives no value."}}, "run_times": {"this_property": ["The learned potential PET-OMat, first guess at the structure, which DFT may not use (6 atoms): 16 s on 4 vCPUs (AMD EPYC).", "The learned potential PET-OMat, screening and relaxations of candidate slabs, 5 runs (at most 128 atoms): from 44 s (1 face) to 3.4 min (13 faces) on 16 vCPUs, summing to 7.5 min.", "r²SCAN+rVV10 single point, 8 runs (cell with vacuum): from 7 s (24 atoms, 16 k-points) to 39 s (42 atoms, 12 k-points) on 16 vCPUs, summing to 2.7 min.", "r²SCAN+rVV10 single point, 8 runs: from 16 s (6 atoms, 96 k-points) to 55 s (18 atoms, 16 k-points, cell with vacuum) on 4 vCPUs (Intel Xeon), summing to 4.0 min.", "r²SCAN+rVV10 relaxation in a fixed cell, 4 runs (9 k-points, cell with vacuum): from 25 s (18 atoms, 5 steps) to 69 s (42 atoms, 5 steps) on 16 vCPUs (Intel Xeon), summing to 2.7 min.", "r²SCAN+rVV10 single point with band energies, 2 runs (cell with vacuum): 42 s (24 atoms, 16 k-points, bands at 13 k-points) and 99 s (42 atoms, 8 k-points, bands at 15 k-points) on 16 vCPUs (Intel Xeon).", "r²SCAN+rVV10 single point with band energies, 2 runs (6 atoms, bands at 1 k-point): 18 s (48 k-points) and 22 s (108 k-points) on 4 vCPUs (Intel Xeon).", "HSE06 single point with band energies (6 atoms, 108 k-points, bands at 2 k-points): 59 s on 16 vCPUs (Intel Xeon).", "HSE06 single point, 2 runs (4 k-points, cell with vacuum): 29 s (30 atoms) and 40 s (18 atoms) on 16 vCPUs.", "Together these used 5.0 vCPU-hours.", "These runs were for 5 cuts of its faces together."]}}